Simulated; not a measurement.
{"material": "monolayer MoSSe (Se side down) on TaS₂", "family": "contacts to monolayer semiconductors", "design": {"channel": "Se-down-MoSSe", "contact": "TaS2", "face": null}, "system": "monolayer MoSSe (Se side down) on TaS₂", "channel": "MoSSe (Se side down)", "contact": "TaS₂", "contact_structure": "2H", "contact_face": "(0001)", "method": "One unstrained sheet on a slab of the contact, relaxed in r²SCAN+rVV10 by our DFT code, with 0.1 eV of Gaussian smearing, from a structure that the learned potential PET-MAD had chosen and relaxed. The free sheet's HSE06 band edges, with spin–orbit shifts from r²SCAN in VASP, are placed by the electrostatic potential at the sheet's innermost atoms. The values are the cells' weighted mean.", "check_against_measurements": {"summary": "Against published spectra of 18 monolayers on clean conductors (such as those of Bruix et al.), hole barriers were 0.20 eV off (root mean square, and 0.64 at worst), and the change from one channel to another 0.13 eV off, while three monolayer transistors' electron barriers (Xing et al. and Liu et al.) were 0.16 to 0.63 eV under the calculated ones. The change from one contact to another is much less sure: in those spectra it was 0.23 eV off, no better than predicting no change (0.20), and in devices, mostly of thicker flakes that were calculated as one sheet, it was 0.34 eV off against 0.42, a gain that rests on one laboratory's series, with only 5 of 14 large calculated changes measured at half their size or more. One more measured contact gave no result, as its relaxation didn't settle. A later comparison, with one spectrum each of MoSSe, WSSe, PtTe₂, phosphorene, arsenene and PbI₂ (such as that of Sakano et al.), was worse: their hole barriers were 0.38 eV off (0.73 for phosphorene), and a change of channel 0.41 eV, against 0.73 for predicting none. Beyond those, only the dichalcogenides of Mo and W, PtSe₂, InSe and GaSe were compared. The other properties, the metallic compounds and most of the other contacts weren't.", "properties": {"electron barrier": {"bar": "missed, with an error of 0.23 eV in a change of contact in spectra, against 0.20 for predicting no change, though it met the bar in devices and, over all the spectra, for a change of channel", "least_change_taken_as_resolved": "0.45 eV"}, "hole barrier": {"bar": "missed, with an error of 0.23 eV in a change of contact in spectra, against 0.20 for predicting no change, though it met the bar in devices and, over all the spectra, for a change of channel", "least_change_taken_as_resolved": "0.45 eV"}}, "failed": {"a barrier's change between two contacts, against spectra": "an error in a change of 0.23 eV, against a bar of 0.40 and 0.20 for predicting no change, though it beat that against devices"}}, "limits": "This is an ideal, clean and static contact to an undoped sheet, unlike a metal that is evaporated straight onto one. The free sheet's edges are moved rigidly, which leaves out the contact's screening of the gap and the mixing of their states. Barriers read from transistors can be far lower. Only pure Fe, Co and Ni have spin, and no charge density wave is looked for. The sheet can shift one thin slab's work function by up to about 0.3 eV.", "notes": ["its edges are moved with the potential at its middle, so once carriers enter a band that lies on one side, the barriers can be off by about 0.3 eV"], "definitions": "The electron barrier is the sheet's conduction edge less the Fermi level, and the hole barrier the Fermi level less its valence edge. The spacing is between the two facing planes of atoms. The work of separation parts the two without letting either relax.", "free_sheet": {"structure": "Janus 2H", "lattice_A": [3.237, 3.237], "ionisation_energy_eV": 5.588, "electron_affinity_eV": 3.641}, "values": {"electron_barrier_eV": 1.806, "hole_barrier_eV": 0.141, "work_function_of_slab_underside_eV": 6.129, "vacuum_level_change_on_adding_sheet_eV": 0.035, "rigid_work_of_separation_J_per_m2": 0.338, "spacing_between_outer_planes_A": 3.294}, "cells": [{"contact_thickness": "2 layers", "contact_strains": [-0.026, -0.026], "area_A2": 9.07, "weight": 0.347, "values": {"electron_barrier_eV": 1.811, "hole_barrier_eV": 0.136, "work_function_of_slab_underside_eV": 6.074, "vacuum_level_change_on_adding_sheet_eV": 0.096, "rigid_work_of_separation_J_per_m2": 0.391, "spacing_between_outer_planes_A": 3.136}, "largest_force_eV_per_A": 0.027, "structure_from_learned_potential": {"cell_A": [[3.237, 0.0, 0.0], [-1.618, 2.803, 0.0], [0.0, 0.0, 29.96]], "symbols": ["Mo", "S", "Se", "S", "Ta", "S", "S", "Ta", "S"], "positions_A": [[0.138, 1.907, 21.43], [0.137, 3.776, 22.96], [0.139, 3.777, 19.748], [0.127, 0.048, 16.54], [1.742, 0.98, 14.953], [0.122, 0.046, 13.373], [0.0, 1.869, 10.168], [1.618, 0.934, 8.588], [0.0, 1.869, 7.0]]}, "structure_after_dft": {"cell_A": [[3.237, 0.0, 0.0], [-1.618, 2.803, 0.0], [0.0, 0.0, 29.96]], "symbols": ["Mo", "S", "Se", "S", "Ta", "S", "S", "Ta", "S"], "positions_A": [[0.127, 1.909, 21.305], [0.127, 3.778, 22.825], [0.126, 3.777, 19.614], [0.077, 0.026, 16.477], [1.695, 0.96, 14.896], [0.076, 0.026, 13.319], [0.0, 1.869, 10.355], [1.618, 0.934, 8.78], [0.0, 1.869, 7.196]]}}, {"contact_thickness": "2 layers", "contact_strains": [0.0138, 0.0138], "area_A2": 117.94, "weight": 0.653, "values": {"electron_barrier_eV": 1.803, "hole_barrier_eV": 0.144, "work_function_of_slab_underside_eV": 6.158, "vacuum_level_change_on_adding_sheet_eV": 0.002, "rigid_work_of_separation_J_per_m2": 0.31, "spacing_between_outer_planes_A": 3.378}, "largest_force_eV_per_A": 0.022, "structure_from_learned_potential": {"cell_A": [[-3.237, 11.212, 0.0], [-8.092, -8.409, 0.0], [0.0, 0.0, 29.912]], "symbols": ["Mo", "S", "Se", "Mo", "S", "Se", "Mo", "S", "Se", "Mo", "S", "Se", "Mo", "S", "Se", "Mo", "S", "Se", "Mo", "S", "Se", "Mo", "S", "Se", "Mo", "S", "Se", "Mo", "S", "Se", "Mo", "S", "Se", "Mo", "S", "Se", "Mo", "S", "Se", "S", "S", "S", "S", "S", "S", "S", "S", "S", "S", "S", "S", "Ta", "Ta", "Ta", "Ta", "Ta", "Ta", "Ta", "Ta", "Ta", "Ta", "Ta", "Ta", "S", "S", "S", "S", "S", "S", "S", "S", "S", "S", "S", "S", "S", "S", "S", "S", "S", "S", "S", "S", "S", "S", "S", "S", "Ta", "Ta", "Ta", "Ta", "Ta", "Ta", "Ta", "Ta", "Ta", "Ta", "Ta", "Ta", "S", "S", "S", "S", "S", "S", "S", "S", "S", "S", "S", "S"], "positions_A": [[-14.338, -4.963, 21.369], [-14.343, -3.097, 22.903], [-14.342, -3.089, 19.688], [-15.957, -2.157, 21.376], [-15.961, -0.29, 22.908], [-15.955, -0.28, 19.694], [-17.576, 0.646, 21.376], [-17.573, 2.515, 22.904], [-17.57, 2.513, 19.689], [-12.724, -2.162, 21.378], [-12.723, -0.293, 22.912], [-12.724, -0.286, 19.706], [-14.34, 0.648, 21.384], [-14.339, 2.519, 22.909], [-14.327, 2.519, 19.7], [-15.955, 3.451, 21.375], [-15.958, 5.318, 22.901], [-15.95, 5.318, 19.686], [-11.1, 0.639, 21.386], [-11.096, 2.513, 22.911], [-11.094, 2.506, 19.704], [-12.714, 3.45, 21.383], [-12.718, 5.32, 22.906], [-12.709, 5.316, 19.693], [-14.337, 6.249, 21.374], [-14.341, 8.115, 22.906], [-14.342, 8.12, 19.692], [-7.864, 0.64, 21.375], [-7.86, 2.51, 22.903], [-7.863, 2.504, 19.688], [-9.476, 3.444, 21.378], [-9.481, 5.316, 22.905], [-9.478, 5.314, 19.69], [-11.097, 6.25, 21.377], [-11.101, 8.118, 22.907], [-11.1, 8.118, 19.69], [-12.721, 9.047, 21.378], [-12.716, 10.917, 22.909], [-12.724, 10.913, 19.698], [-0.14, 0.048, 16.246], [-1.747, 5.656, 16.269], [-2.568, 2.375, 16.263], [-3.371, -0.898, 16.252], [-4.168, -4.165, 16.265], [-4.169, 7.988, 16.246], [-4.98, 4.715, 16.267], [-5.799, 1.448, 16.268], [-6.603, -1.823, 16.272], [-7.419, -5.095, 16.272], [-8.223, 3.789, 16.266], [-9.032, 0.526, 16.257], [-2.026, 0.512, 14.712], [-3.634, 6.114, 14.718], [-4.449, 2.846, 14.721], [-5.26, -0.424, 14.722], [-6.066, -3.694, 14.732], [-6.066, 8.449, 14.713], [-6.872, 5.182, 14.722], [-7.682, 1.917, 14.719], [-8.49, -1.356, 14.727], [-1.212, 3.783, 14.729], [-10.111, 4.253, 14.72], [-2.827, 9.39, 14.708], [-0.132, 0.048, 13.176], [-1.746, 5.648, 13.187], [-2.56, 2.384, 13.184], [-3.374, -0.894, 13.178], [-4.184, -4.165, 13.186], [-4.177, 7.981, 13.176], [-4.987, 4.713, 13.184], [-5.797, 1.444, 13.184], [-6.607, -1.83, 13.19], [-7.416, -5.092, 13.19], [-8.224, 3.783, 13.184], [-9.028, 0.508, 13.181], [-1.349, -1.402, 10.082], [-2.967, 4.204, 10.082], [-3.776, 0.934, 10.082], [-4.585, -2.336, 10.082], [-5.394, -5.606, 10.082], [-5.394, 6.54, 10.082], [-6.204, 3.27, 10.082], [-7.013, 0.0, 10.082], [-7.822, -3.27, 10.082], [-8.631, -6.54, 10.082], [-9.44, 2.336, 10.082], [-10.249, -0.934, 10.082], [-1.888, 0.467, 8.549], [-3.506, 6.073, 8.549], [-4.316, 2.803, 8.549], [-5.125, -0.467, 8.549], [-5.934, -3.737, 8.549], [-5.934, 8.409, 8.549], [-6.743, 5.139, 8.549], [-7.552, 1.869, 8.549], [-8.361, -1.402, 8.549], [-1.079, 3.737, 8.549], [-9.98, 4.204, 8.549], [-2.697, 9.343, 8.549], [-1.349, -1.402, 7.0], [-2.967, 4.204, 7.0], [-3.776, 0.934, 7.0], [-4.585, -2.336, 7.0], [-5.394, -5.606, 7.0], [-5.394, 6.54, 7.0], [-6.204, 3.27, 7.0], [-7.013, 0.0, 7.0], [-7.822, -3.27, 7.0], [-8.631, -6.54, 7.0], [-9.44, 2.336, 7.0], [-10.249, -0.934, 7.0]]}, "structure_after_dft": {"cell_A": [[-3.237, 11.212, 0.0], [-8.092, -8.409, 0.0], [0.0, 0.0, 29.912]], "symbols": ["Mo", "S", "Se", "Mo", "S", "Se", "Mo", "S", "Se", "Mo", "S", "Se", "Mo", "S", "Se", "Mo", "S", "Se", "Mo", "S", "Se", "Mo", "S", "Se", "Mo", "S", "Se", "Mo", "S", "Se", "Mo", "S", "Se", "Mo", "S", "Se", "Mo", "S", "Se", "S", "S", "S", "S", "S", "S", "S", "S", "S", "S", "S", "S", "Ta", "Ta", "Ta", "Ta", "Ta", "Ta", "Ta", "Ta", "Ta", "Ta", "Ta", "Ta", "S", "S", "S", "S", "S", "S", "S", "S", "S", "S", "S", "S", "S", "S", "S", "S", "S", "S", "S", "S", "S", "S", "S", "S", "Ta", "Ta", "Ta", "Ta", "Ta", "Ta", "Ta", "Ta", "Ta", "Ta", "Ta", "Ta", "S", "S", "S", "S", "S", "S", "S", "S", "S", "S", "S", "S"], "positions_A": [[-14.335, -4.966, 21.298], [-14.339, -3.1, 22.822], [-14.341, -3.093, 19.607], [-15.954, -2.159, 21.303], [-15.961, -0.292, 22.828], [-15.956, -0.282, 19.615], [-17.576, 0.644, 21.304], [-17.573, 2.511, 22.826], [-17.574, 2.512, 19.61], [-12.723, -2.164, 21.306], [-12.725, -0.299, 22.836], [-12.727, -0.287, 19.629], [-14.341, 0.647, 21.317], [-14.339, 2.518, 22.836], [-14.328, 2.52, 19.63], [-15.956, 3.45, 21.306], [-15.954, 5.318, 22.823], [-15.949, 5.314, 19.605], [-11.102, 0.634, 21.322], [-11.092, 2.508, 22.84], [-11.095, 2.501, 19.638], [-12.711, 3.447, 21.32], [-12.713, 5.32, 22.83], [-12.703, 5.31, 19.619], [-14.333, 6.246, 21.303], [-14.34, 8.112, 22.825], [-14.341, 8.114, 19.611], [-7.865, 0.635, 21.306], [-7.854, 2.505, 22.826], [-7.864, 2.499, 19.612], [-9.473, 3.441, 21.312], [-9.474, 5.313, 22.828], [-9.474, 5.307, 19.612], [-11.091, 6.247, 21.306], [-11.098, 8.115, 22.826], [-11.099, 8.113, 19.608], [-12.72, 9.042, 21.306], [-12.716, 10.909, 22.832], [-12.729, 10.909, 19.622], [-0.035, 0.013, 16.234], [-1.614, 5.626, 16.261], [-2.449, 2.316, 16.252], [-3.23, -0.933, 16.241], [-4.041, -4.228, 16.259], [-4.039, 7.947, 16.183], [-4.876, 4.678, 16.258], [-5.676, 1.4, 16.201], [-6.496, -1.864, 16.265], [-7.304, -5.132, 16.208], [-8.092, 3.763, 16.257], [-8.896, 0.47, 16.25], [-1.904, 0.473, 14.686], [-3.5, 6.01, 14.695], [-4.287, 2.855, 14.695], [-5.115, -0.529, 14.7], [-5.89, -3.692, 14.71], [-6.007, 8.417, 14.691], [-6.746, 5.14, 14.696], [-7.622, 1.902, 14.694], [-8.37, -1.395, 14.709], [-1.158, 3.752, 14.706], [-9.967, 4.15, 14.697], [-2.654, 9.398, 14.688], [-0.028, 0.012, 13.141], [-1.608, 5.623, 13.158], [-2.436, 2.326, 13.146], [-3.235, -0.925, 13.144], [-4.054, -4.223, 13.148], [-4.049, 7.946, 13.196], [-4.879, 4.68, 13.144], [-5.673, 1.398, 13.204], [-6.501, -1.867, 13.161], [-7.296, -5.128, 13.213], [-8.09, 3.76, 13.144], [-8.894, 0.452, 13.149], [-1.349, -1.402, 10.181], [-2.967, 4.204, 10.181], [-3.776, 0.934, 10.181], [-4.585, -2.336, 10.181], [-5.394, -5.606, 10.181], [-5.394, 6.54, 10.181], [-6.204, 3.27, 10.181], [-7.013, 0.0, 10.181], [-7.822, -3.27, 10.181], [-8.631, -6.54, 10.181], [-9.44, 2.336, 10.181], [-10.249, -0.934, 10.181], [-1.888, 0.467, 8.646], [-3.506, 6.073, 8.646], [-4.316, 2.803, 8.646], [-5.125, -0.467, 8.646], [-5.934, -3.737, 8.646], [-5.934, 8.409, 8.646], [-6.743, 5.139, 8.646], [-7.552, 1.869, 8.646], [-8.361, -1.402, 8.646], [-1.079, 3.737, 8.646], [-9.98, 4.204, 8.646], [-2.697, 9.343, 8.646], [-1.349, -1.402, 7.103], [-2.967, 4.204, 7.103], [-3.776, 0.934, 7.103], [-4.585, -2.336, 7.103], [-5.394, -5.606, 7.103], [-5.394, 6.54, 7.103], [-6.204, 3.27, 7.103], [-7.013, 0.0, 7.103], [-7.822, -3.27, 7.103], [-8.631, -6.54, 7.103], [-9.44, 2.336, 7.103], [-10.249, -0.934, 7.103]]}}], "notes_on_the_results": {"notes": ["in the second cell, the contact's top layer has distorted, by up to 0.07 Å, as in a charge density wave that fits this cell or by the sheet's pull, while the slab's bottom was held flat, so the barriers and the step in the vacuum level include any change that this makes in the contact", "the sheet is polar, so its ionisation energy and affinity are those of the side that faces the contact; on the free sheet's far side the vacuum level differs from that side's by +0.74 eV, in r²SCAN", "in the slab's own method the sheet's valence edge lies at −0.07 eV from the Fermi level, so with 0.1 eV of smearing holes enter that band and hold the Fermi level there; the hole barrier uses HSE06's edge with its spin–orbit shift, which lies at −0.07 eV from that one"]}, "run_times": ["starting structure from the learned potential PET-MAD, 2 runs (9 to 111 atoms): 17 to 33 s each on 16 vCPUs (AMD EPYC).", "r²SCAN+rVV10 relaxation in our DFT code (9 atoms): 32 s on 16 vCPUs (AMD EPYC).", "r²SCAN+rVV10 single point in our DFT code (9 atoms): 13 s on 16 vCPUs (AMD EPYC).", "r²SCAN+rVV10 single points on the whole and its two parts in our DFT code (9 atoms): 24 s on 16 vCPUs (Intel Xeon).", "r²SCAN+rVV10 relaxation in our DFT code (111 atoms): 956 s on 60 vCPUs (AMD EPYC).", "r²SCAN+rVV10 single point in our DFT code (111 atoms): 163 s on 60 vCPUs (AMD EPYC).", "r²SCAN+rVV10 single points on the whole and its two parts in our DFT code (111 atoms): 468 s on 60 vCPUs (Intel Xeon)."]}